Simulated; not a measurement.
{"formula": "CsK2MgF5", "space_group": "Immm", "property": "band gap", "method": {"name": "HSE06, without phonons or spin–orbit coupling, but for the values that name the coupling", "program": "dft"}, "structure": {"cell": {"a": 4.041, "b": 6.372, "c": 12.02}, "sites": [["Cs", "2a", 0, 0, 0], ["K", "4j", 0.5, 0, 0.2818], ["Mg", "2c", 0.5, 0.5, 0], ["F", "2d", 0.5, 0, 0.5], ["F", "8l", 0, 0.2166, 0.378]], "relaxed_in": "r²SCAN", "starting_structure": "a calculated one from the Alexandria database"}, "values": {"band_gap_eV": 8.21, "gap_type": "direct", "valence_top_at": "Γ", "conduction_bottom_at": "Γ", "least_direct_gap_eV": 8.21, "band_gap_with_spin_orbit_eV": 8.2}, "ground_state": {"method": "r²SCAN", "program": "dft", "energy_above_hull_meV_per_atom": 5, "band_gap_eV": 6.94, "magnetic_order": "none"}, "notes_on_the_results": {"notes": ["The gap with spin–orbit coupling is HSE06's, less the 0.01 eV that the coupling takes from the gap in r²SCAN on this structure."], "on_the_method": {"known_error": "In our tests on 19 halides to which it gave over 6 eV, HSE06 was 2 eV narrower than the measured gap on average."}}, "run_times": {"this_property": ["HSE06 single point with band energies (9 atoms, 45 k-points, bands at 8 k-points): 20 s on 16 vCPUs (Intel Xeon).", "r²SCAN+SOC single point with band energies (9 atoms, 72 k-points, with a search for the band edges over many further k-points): 5 s on 16 vCPUs (AMD EPYC).", "Together these used 6.7 vCPU-minutes.", "Of these, the runs added for a study of the band edges with spin–orbit coupling (methods run: r²SCAN+SOC) used 80 vCPU-seconds.", "A calculation may also rest on runs that weren't added for it."]}}